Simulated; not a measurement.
{"formula": "CsK2AlF6", "space_group": "P2_1/c", "property": "Bader charges", "method": {"name": "r²SCAN, with Bader's analysis of the density", "program": "our DFT code", "known_error": "In our tests on over 100 crystals, our DFT code's and VASP's mean charges of an element differed by 0.01 e in the median, and by about 0.3 e at most, in perchlorates, where our DFT code's match a calculation with all the electrons."}, "notes": ["A Bader charge is not an oxidation state: in a salt it's usually smaller, and in an alloy it also counts how the atoms share the space.", "Our own script averages the atoms' charges, and gives any maximum of the density on a bond between two like atoms of a non-metal or metalloid to those atoms.", "The remaining notes are on the crystal's structure and ground state.", "The gap of a halide in r²SCAN is typically 25 to 35% too narrow, by our tests."], "structure": {"cell": {"a": 6.111, "b": 6.649, "c": 10.4, "beta": 125}, "sites": [["Cs", "2a", 0, 0, 0], ["K", "4e", 0.2227, 0.0187, 0.729], ["Al", "2d", 0.5, 0, 0.5], ["F", "4e", 0.2398, 0.1478, 0.488], ["F", "4e", 0.2479, 0.6886, 0.8721], ["F", "4e", 0.4449, 0.1305, 0.3295]], "relaxed_in": "r²SCAN", "starting_structure": "a calculated one from the Alexandria database"}, "values": {"mean_charges_e": {"Cs": 0.93, "K": 0.9, "Al": 2.64, "F": -0.89}, "mean_basin_volumes_Å3": {"Cs": 35.1, "K": 19.4, "Al": 3.0, "F": 15.8}}, "ground_state": {"method": "r²SCAN", "program": "our DFT code", "energy_above_hull_meV_per_atom": 50, "magnetic_order": "none"}, "run_times": {"this_property": ["Our DFT code, r²SCAN single point with Bader charges (20 atoms, 120 k-points): 5 s on 16 vCPUs (AMD EPYC)."]}}